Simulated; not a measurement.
{"formula": "CuMg2Ta2O8", "space_group": "C2/c", "property": "orbital make-up of the electronic states", "method": {"name": "r²SCAN+U (U = 3 eV on Cu), with Löwdin's projections of the states", "program": "our DFT code", "known_error": "In our tests on eleven compounds of Cr to Ni, VASP's U, which acts on other orbitals than our DFT code's, gave the d states 1 to 9 points more of the valence edge, in one made the lowest empty state another band's, and moved the d states' centre up by up to 0.4 eV and the anion's p down by up to 0.6 in the five where those were compared, while another choice of orbitals often changes a share by 10 to 60% of itself."}, "notes": ["Our DFT code projects the states on free atoms' orbitals, made orthogonal by Löwdin's method, and our own script averages over energy, so counts and shares are approximate.", "A shell's centre is the mean energy of the middle 80% of its filled states, over all its element's atoms, and its marks are the means around their 10% and 90% points. Its count includes its share of the bonds, so a formally empty shell has one too.", "What a shell has below the lowest energy that is counted, as in the 2s bands of N, O and F, is left out, so its count can be short.", "Energies are from the valence-band top, and states are counted down to −12 eV. A shell may have gaps between its marks, so its centre is a mean and needn't be a level. Weight in a distant band can pull a mark far out, and the centre too.", "The U lowers the filled states of the shell that it acts on and raises the empty ones, so these figures depend on its size.", "The shares of the highest filled and the lowest empty state are means over any states that are degenerate with them. Those within 0.3 eV can differ, since a flatter band nearby can outweigh that state.", "The rest of the states lies in shells that aren't named, such as most elements' outer s, or in no orbital, as between the atoms. Most metals' empty p shells aren't projected on, so their neighbours' counts and shares take in part of that weight.", "These states are calculated without spin–orbit coupling, which would split Ta 5d.", "The remaining notes are on the crystal's structure and ground state.", "In our tests on ten oxides and oxychlorides of divalent Cu, the gap in r²SCAN with a U missed measured ones by 0.4 eV on average, and was from 1.0 too narrow to 0.4 too wide.", "r²SCAN+U can choose the wrong magnetic order, or give one to a crystal that really has none."], "caution": "The crystal's structure or ground state is in some doubt; see the notes after the results.", "values": {"filled_shells": {"Cu 3d": {"electrons_per_atom": 9.1, "centre_eV": -3.18, "lower_mark_eV": -5.3, "upper_mark_eV": -1.0}, "Ta 5d": {"electrons_per_atom": 2.3, "centre_eV": -3.83, "lower_mark_eV": -5.2, "upper_mark_eV": -1.6}, "O 2p": {"electrons_per_atom": 5.1, "centre_eV": -2.54, "lower_mark_eV": -4.8, "upper_mark_eV": -0.8}}, "shares_within_0.3_eV_of_the_valence_band_top_percent": {"O 2p": 61, "Cu 3d": 32, "Ta 5d": 3, "the rest": 3}, "shares_within_0.3_eV_of_the_conduction_band_bottom_percent": {"Cu 3d": 68, "O 2p": 16, "Ta 5d": 9, "the rest": 6}, "shares_of_the_highest_filled_state_percent": {"O 2p": 61, "Cu 3d": 34, "Ta 5d": 2, "the rest": 3}, "shares_of_the_lowest_empty_state_percent": {"Cu 3d": 66, "Ta 5d": 17, "O 2p": 13, "the rest": 5}, "other_spins_edge_below_the_valence_band_top_eV": 0.21, "other_spins_edge_above_the_conduction_band_bottom_eV": 2.38, "top_and_bottom_have_opposite_spins": false}, "structure": {"cell": {"a": 18.905, "b": 5.979, "c": 5.107, "beta": 91.6}, "sites": [["Cu", "4e", 0, 0.1471, 0.25], ["Mg", "8f", 0.2282, 0.1415, 0.2454], ["Ta", "8f", 0.1156, 0.336, 0.7336], ["O", "8f", 0.0576, 0.1318, 0.5645], ["O", "8f", 0.0718, 0.3893, 0.0667], ["O", "8f", 0.1869, 0.3979, 0.4495], ["O", "8f", 0.1907, 0.1454, 0.8762]], "relaxed_in": "r²SCAN+U (U = 3 eV on Cu)", "starting_structure": "a calculated one from the Materials Project"}, "ground_state": {"method": "r²SCAN+U", "program": "our DFT code", "energy_above_hull_meV_per_atom": 55, "magnetic_order": "ferromagnetic", "kind_of_order_is_decided_in_this_method": false}, "notes_on_the_results": {"notes": ["The remaining notes are on the crystal's structure and ground state.", "The magnetic order is undecided, since the lowest states are too close to rank with confidence.", "The electrons with a U may settle in several states, and this is the lowest that a search found in this cell."]}, "run_times": {"this_property": ["Our DFT code, r²SCAN+U single point with density of states (26 atoms, 5×5×5 k-mesh, 1,100-point k-mesh for the density of states, spin-polarised): 3.0 min on 16 vCPUs (AMD EPYC)."]}}